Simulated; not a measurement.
{"formula": "Ba(ClO4)2", "space_group": "Fddd", "property": "Seebeck coefficient against doping and temperature", "of": {"carriers": "electrons"}, "method": {"name": "Boltzmann equation at a constant relaxation time, on r²SCAN's bands with spin–orbit coupling", "program": "The DFT code and BoltzTraP2 26.3.1", "known_error": "In our only tests with gaps over 1 eV in r²SCAN, on three oxides and TiCoSb, whose gaps reach 2.2 eV, it fell short of all 14 measured coefficients, typically by a third."}, "notes": ["BoltzTraP2 interpolated the bands from 60 k-points that symmetry leaves distinct, and misses further points near the edges by about 2 meV.", "Each mass is that of one parabolic band with as many electrons and the same conductivity or Seebeck coefficient.", "The values without an axis are for grains of all orientations side by side.", "While one sign of carrier conducts, the coefficient depends on how the relaxation time changes with energy, and not on its length. The second set of values has scattering in proportion to the density of states, which in doped crystals missed measurements by more, nearly always falling short, and sometimes had the wrong sign.", "Doping only moves the Fermi level in the static crystal's bands, which is crude at 10²¹ per cm³. Phonon drag and polarons are left out, and whether the crystal can be so doped or so heated isn't calculated.", "The remaining notes are on the crystal's structure and ground state.", "The gap in r²SCAN is typically 20 to 30% too narrow, by our tests."], "caution": "Some of these results are doubtful; see the notes after them.", "values": {"net_doping_per_cm3": [1e+18, 1e+19, 1e+20, 1e+21], "seebeck_coefficient_microvolt_per_K": {"300 K": [-435, -244, -118, -103], "600 K": [-639, -443, -270, -153], "900 K": [-747, -549, -357, -189]}, "seebeck_coefficient_with_scattering_by_density_of_states_microvolt_per_K": {"300 K": [-370, -179, -16, 60], "600 K": [-505, -308, -121, 20], "900 K": [-597, -399, -205, -36]}, "seebeck_coefficient_by_axis_microvolt_per_K": {"a": {"300 K": [-438, -247, -123, -103], "600 K": [-643, -448, -274, -152], "900 K": [-750, -552, -360, -191]}, "b": {"300 K": [-450, -261, -147, -112], "600 K": [-671, -476, -300, -162], "900 K": [-762, -564, -370, -192]}, "c": {"300 K": [-420, -227, -78, -70], "600 K": [-586, -391, -216, -129], "900 K": [-710, -513, -323, -178]}}, "conductivity_over_relaxation_time_1e18_per_ohm_m_s": {"300 K": [0.039, 0.38, 2.6, 12], "600 K": [0.017, 0.17, 1.5, 9.7], "900 K": [0.01, 0.1, 1.0, 8.0]}, "conductivity_over_relaxation_time_by_axis_1e18_per_ohm_m_s": {"a": {"300 K": [0.041, 0.39, 2.7, 13], "600 K": [0.019, 0.18, 1.6, 11], "900 K": [0.011, 0.11, 1.1, 8.8]}, "b": {"300 K": [0.036, 0.35, 2.7, 16], "600 K": [0.02, 0.19, 1.8, 13], "900 K": [0.013, 0.13, 1.3, 11]}, "c": {"300 K": [0.042, 0.4, 2.3, 4.9], "600 K": [0.014, 0.14, 1.1, 4.8], "900 K": [0.0067, 0.066, 0.62, 4.2]}}, "fermi_level_above_the_conduction_band_bottom_eV": {"300 K": [-0.07, 0.0, 0.09, 0.19], "600 K": [-0.23, -0.12, 0.01, 0.15], "900 K": [-0.45, -0.27, -0.09, 0.1]}, "conductivity_mass_in_electron_masses": {"300 K": [0.72, 0.74, 1.1, 2.4], "600 K": [1.6, 1.6, 1.9, 2.9], "900 K": [2.7, 2.7, 2.8, 3.5]}, "seebeck_mass_in_electron_masses": {"300 K": [0.64, 0.65, 0.95, 3.7], "600 K": [1.5, 1.6, 1.9, 3.1], "900 K": [2.4, 2.4, 2.5, 2.9]}, "highest_power_factor_over_relaxation_time_1e10_W_per_m_K2_s": {"300 K": 12, "600 K": 23, "900 K": 29}, "doping_at_that_power_factor_per_cm3": {"300 K": 1e+21, "600 K": 1e+21, "900 K": 1e+21}, "seebeck_coefficient_at_that_power_factor_microvolt_per_K": {"300 K": -103, "600 K": -153, "900 K": -189}, "gap_of_these_bands_eV": 6.72}, "structure": {"origin_choice": 2, "cell": {"a": 7.28, "b": 11.703, "c": 14.398}, "sites": [["Ba", "8a", 0.125, 0.125, 0.125], ["Cl", "16f", 0.125, 0.4283, 0.125], ["O", "32h", 0.0318, 0.2478, 0.8557], ["O", "32h", 0.0877, 0.3534, 0.2042]], "relaxed_in": "r²SCAN", "starting_structure": "a measured one from the Crystallography Open Database"}, "ground_state": {"method": "r²SCAN", "program": "dft", "energy_above_hull_meV_per_atom": 81, "magnetic_order": "none"}, "notes_on_the_results": {"notes": ["The bands have a gap of 6.72 eV, against a gap of 6.71 eV without spin–orbit coupling.", "Within 0.3 eV of their bottom, the conduction bands have minima at Γ (one valley), at Γ (one valley, 0.21 eV higher), at a point near k = (0.68, 0.01, 0.01) (2 valleys, 0.29 eV higher) and at a point near k = (0.49, 0.46, 0.01) (4 valleys, 0.30 eV higher). Here k is in the reciprocal axes of the conventional cell. Valleys with a barrier of under 15 meV between them count as one.", "The highest power factor is sought among the dopings of 10¹⁷ to 10²¹ per cm³ that give the coefficient the carriers' own sign, and leave the Fermi level within 0.5 eV of the gap. At 300, 600 and 900 K it is still rising at one of those limits."]}, "run_times": {"this_property": ["r²SCAN+SOC single point with band energies, 3 runs (22 atoms, 32 k-points): from 9 s (bands at 4 k-points) to 44 s (bands at 30 k-points) on 16 vCPUs, summing to 76 s.", "BoltzTraP2, band interpolation and Boltzmann transport (22 atoms, 20 bands, 60 irreducible k-points): 6 s on 4 vCPUs (AMD EPYC).", "BoltzTraP2, band interpolation and search for valleys (22 atoms, 20 bands, 60 irreducible k-points): 2 s on 4 vCPUs (AMD EPYC).", "Together these used 21 vCPU-minutes."]}}